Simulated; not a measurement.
{"formula": "FrSnSbTe3", "space_group": "P2_1/m", "property": "relaxed structure and formation energy", "method": {"name": "r²SCAN+rVV10", "program": "dft", "known_error": "On compounds with a large volume per atom in our tests, it missed measured formation enthalpies by 0.06 eV per atom and volumes by 1.7% on average."}, "notes": ["A learned potential took the relaxation's first steps, and DFT finished it. No distortion of lower symmetry was looked for, except any that an order of spins or orbitals brings, so the crystal may be unstable against one.", "The values with spin–orbit coupling rest on a further run, with no atom moved. All the others leave it out.", "The hull is built from a list of measured and predicted phases of these elements, in the same method. Most of those were relaxed by a learned potential and then loosely by DFT, which in a few left the potential's cell as it was.", "A label such as Te1 counts that element's sites, in the structure's order.", "Our list of phases has no other structure of this formula, so none was compared.", "Nearly all the compounds of Fr from which the hull is built are copies of like elements' compounds, so a missing competing phase is likelier than usual.", "Francium has no stable isotope, so this crystal is radioactive.", "Without spin–orbit coupling, a narrow gap in r²SCAN+rVV10 of a compound of Sb, Te, Hg or Tl can be too wide as well as too narrow.", "With spin–orbit coupling a gap in r²SCAN+rVV10 is usually too narrow, so it needn't be nearer the real one than the gap without."], "structure": {"cell": {"a": 9.871, "b": 4.396, "c": 12.185, "beta": 112.85}, "sites": [["Fr", "2e", 0.2243, 0.25, 0.2717], ["Sn", "2e", 0.1268, 0.25, 0.5525], ["Sb", "2e", 0.6302, 0.25, 0.1524], ["Te", "2e", 0.1318, 0.25, 0.789], ["Te", "2e", 0.603, 0.25, 0.9036], ["Te", "2e", 0.6595, 0.25, 0.4229]], "relaxed_in": "r²SCAN+rVV10", "before_relaxation": {"source": "a guess, made by putting other elements into another crystal's structure, with its cell estimated from like compounds, by learned potentials and a fit to DFT's volumes", "space_group": "P2_1/m", "cell": {"a": 9.989, "b": 4.482, "c": 12.391, "beta": 111.88}, "sites": [["Fr", "2e", 0.2378, 0.25, 0.2777], ["Sn", "2e", 0.1277, 0.25, 0.5554], ["Sb", "2e", 0.6345, 0.25, 0.1495], ["Te", "2e", 0.1289, 0.25, 0.7895], ["Te", "2e", 0.6004, 0.25, 0.9017], ["Te", "2e", 0.6632, 0.25, 0.4235]]}}, "values": {"formation_energy_eV_per_atom": -0.504, "energy_above_hull_meV_per_atom": 4, "band_gap_eV": 0.88, "gap_is_direct": false, "least_direct_gap_eV": 0.93, "density_g_per_cm3": 5.77, "volume_Å3_per_atom": 40.61, "magnetic_order": "none", "formation_energy_with_spin_orbit_eV_per_atom": -0.497, "band_gap_with_spin_orbit_eV": 0.74, "least_direct_gap_with_spin_orbit_eV": 0.82, "dimensions_of_bonding": 3, "is_polar": false, "nearest_neighbours_Å": {"Sn–Te": 2.86, "Sb–Te": 2.94, "Fr–Te": 3.89}, "neighbours": {"Fr": "7 Te (2 at 3.89, 3 at 3.96 and 2 at 4.08 Å) and 1 Sn at 3.90 Å", "Sn": "3 Te (1 at 2.86 and 2 at 2.98 Å) and 2 Sn at 3.20 Å [SnTe₃, with angles of 95 and 99°]", "Sb": "6 Te at 2.94 to 3.19 Å [SbTe₆ octahedron]", "Te1": "1 Sn at 2.86 Å, 2 Sb at 3.09 Å and 2 Fr at 3.96 Å", "Te2": "3 Sb (1 at 2.94 and 2 at 3.06 Å) and 2 Fr at 3.89 Å", "Te3": "2 Sn at 2.98 Å, 1 Sb at 3.19 Å and 3 Fr (1 at 3.96 and 2 at 4.08 Å)"}, "lowest_mixture_of_other_formulas": [{"formula": "SnSb6Te10", "space_group": "R-3m", "share_of_atoms": 0.42, "formation_energy_eV_per_atom": -0.151, "structure_is_by_analogy": true}, {"formula": "Fr3SnTe3", "space_group": "C2/c", "share_of_atoms": 0.389, "formation_energy_eV_per_atom": -1.017, "structure_is_by_analogy": true}, {"formula": "SnTe", "space_group": "Fm-3m", "share_of_atoms": 0.173, "formation_energy_eV_per_atom": -0.283, "structure_is_from": "the Materials Project"}, {"formula": "Sb", "share_of_atoms": 0.018}], "energy_above_that_mixture_meV_per_atom": 4}, "notes_on_the_results": {"notes": ["Through its 3 Te, Sn shares edges with 2 Sb, and corners with 2 Sn (Sn–Te–Sn 95°). Through its 6 Te, Sb shares edges with 2 Sn and 4 Sb. That count leaves out Fr.", "The formation energy is relative to bcc Fr (a calculated form, as the solid has never been made), grey Sn, rhombohedral Sb and trigonal Te.", "The relaxed crystal is itself among the listed phases, one built by analogy with a form of CsSnSbTe₃.", "No moments survive from a start with parallel spins.", "The band gap is indirect, from a point near k = (0, 0.04, 0) to a point near k = (0.09, 0, −0.27). At their nearest, the two edges' k-points lie 0.15 Å⁻¹ apart. The least direct gap lies at a point near k = (0.05, 0, −0.21). Here k is in the reciprocal axes of the conventional cell."]}, "run_times": {"relaxation_and_ground_state": ["The learned potential PET-MAD, first guess at the structure, which DFT may not use (12 atoms): 17 s on 4 vCPUs (AMD EPYC).", "r²SCAN+rVV10 single point, 2 runs (12 atoms): 96 s (30 k-points) and 2.8 min (18 k-points, spin-polarised) on 4 vCPUs (Intel Xeon).", "r²SCAN+rVV10 relaxation, 2 runs (12 atoms): 56 s (72 k-points, 2 steps) and 2.2 min (48 k-points, 12 steps) on 16 vCPUs (AMD EPYC).", "r²SCAN+rVV10 single point with band energies, 4 runs (12 atoms, 48 k-points): from 19 s (bands at 17 k-points) to 36 s (bands at 97 k-points) on 16 vCPUs, summing to 1.8 min.", "r²SCAN+rVV10+SOC single point with band energies, 2 runs (12 atoms, 30 k-points): 2.2 min (bands at 16 k-points) and 31 min (with a search for the band edges over many further k-points) on 16 vCPUs.", "Together these used 10 vCPU-hours."]}}